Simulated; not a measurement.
{"material": "a (001) superlattice of perovskite SrTiO₃ and BaZrO₃, with 2 and 2 planes of cations in turn, stress-free", "wanted": "its permittivity, soft modes and gap, as a capacitor's dielectric", "series": ["a (001) superlattice of perovskite SrTiO₃ and another oxide, with 2 and 2 planes of cations in turn, stress-free: that oxide changes", "a (001) superlattice of perovskite SrTiO₃ and BaZrO₃, stress-free: the number of planes of each changes", "a (hkl) superlattice of perovskite SrTiO₃ and BaZrO₃, with 2 and 2 planes of cations in turn, stress-free: the layers' plane changes"], "method": "Plane-wave PAW DFT in VASP 6.6.1 (a patched build, r10), at 0 K and without spin, in a neutral periodic cell, Sr₄Ba₄Ti₄Zr₄O₂₄. It has a cutoff of 600 eV, mostly the GW potentials, a correction for Pulay stress, and 8 k-points, moved a quarter of a step off Γ. The learned potential PET-MAD searched for distortions from 34 shaken starts, and PBEsol relaxed its lowest 2 minima and went on from the lowest. Each functional relaxed the atoms and the lattice itself, and went on downhill wherever a vibration at Γ was unstable, alone or with a strain, whose stiffness was taken from the learned potential. So only distortions with this cell's period were tried. Force constants are by central differences: along all 117 directions in PBEsol, and along the soft and polar ones (23 in r²SCAN+rVV10 and 22 in the LDA) in the others, with PBEsol's between the rest. Optical permittivities and Born charges are by perturbation theory, which VASP doesn't have for meta-GGAs. So each permittivity that is labelled r²SCAN+rVV10 has that functional's structure and forces, but PBEsol's optical part and Born charges on that structure. For fields of 1 MV/cm, the atoms are relaxed at fixed strain under the field's forces on their zero-field Born charges, with the symmetry that the field leaves. Gaps are on a finer mesh through Γ. A hybrid's is for the r²SCAN+rVV10 structure, as PBEsol's gap there plus the hybrid's change from it on a coarse mesh. The dielectric-dependent hybrid is PBE0 with its share of exact exchange set to 1 over PBEsol's mean optical permittivity there.", "definitions": "Permittivities are relative and at fixed strain, for one domain with classical ions at 0 K, and have no part from moving walls, hopping defects or carriers. a, b and c are the conventional axes of the ideal perovskite structure, as this cell deforms them. Where it shears them, values along a, b and c are along the three perpendicular directions that lie nearest to them. A mean is a third of the trace. A numerical range is for every force constant being 0.1 eV/Å² stiffer or softer, and a permittivity is given as over a value where a direction that carries a dipole is too flat to resolve. The permittivity between two fields is the change in electric displacement over the change in field, each applied to the relaxed cell. An axis's soft mode is the lowest transverse vibration that gives at least a tenth of the ions' permittivity along it, or else the one that gives most. Where several give about a tenth, a slight change in the forces can change which that is. A negative frequency is an imaginary one. A polar distortion is one that allows a polarisation which the ions on their ideal sites wouldn't, and may be only a dopant's off-centring. Shifts are from the nearest ideal sites, less the anions' mean shift. Their polarisation has no part from the electrons, and includes that of the atoms that move around a dopant or vacancy, which isn't ferroelectricity. Space groups hold within 0.012 Å, and coordinations are Hoppe's effective ones. A cell's framework is the bonds of the cations on Ti's sites, up to 1.3 times each one's mean length. The cell counts as its phase while it keeps most of the ideal framework's bonds, gains few others, and keeps roughly its shape, so it may be tilted, distorted, or rebuilt around a dopant.", "known_errors": ["Against measurements, where the first method is judged by marks that were set beforehand. In these checks alone, a cell with any polar distortion counts as having a 1/ε of 0, since none of the measured crystals is ferroelectric.", "1/ε of titanates and KTaO₃ at room temperature, in r²SCAN+rVV10, PBEsol and the LDA: 5 values are off by a mean 46%, 61% and 32%, or with signs −43%, −61% and −12% (mark 20%). That misses. Scored again afterwards, with each polar cell's own permittivity: 5 values are off by a mean 36%, 42% and 32%, or with signs −33%, −41% and −12%.", "1/ε of rutile, titanates and BaZrO₃ under 50 K, in r²SCAN+rVV10, PBEsol and the LDA: 6 values are off by a mean 32%, 49% and 31%, or with signs −27%, −49% and −2.7% (mark 20%). That misses.", "1/ε between undoped oxides or their axes, in r²SCAN+rVV10, PBEsol and the LDA: 20 changes are off by 23%, 24% and 26% of their mean size (mark 50%); the sign is right in 20, 20 and 20 of 20 (mark 80%). That passes. Scored again afterwards, with each polar cell's own permittivity: 20 changes are off by 24%, 26% and 26% of their mean size; the sign is right in 20, 19 and 20 of 20.", "Whether a crystal, alloy or strained film is ferroelectric when cold, in r²SCAN+rVV10, PBEsol and the LDA: it's right in 17, 15 and 17 of 19 (mark 80%). That passes.", "SrTiO₃'s permittivity between ±1 MV/cm at room temperature, from a fit that is probably extrapolated, and which of two directions in rutile a field lowers more, in r²SCAN+rVV10, PBEsol and the LDA: 1 value is off by 39%, 54% and 17%, or with signs 39%, 54% and 17% (mark 30%); the sign is right in 1, 1 and 1 of 1 (mark 100%). That misses.", "Undoped oxides' soft modes at room temperature, in r²SCAN+rVV10, PBEsol and the LDA: 11 values are off by a mean 17%, 27% and 15%, or with signs −14%, −27% and −9% (mark 15%). That misses.", "Undoped oxides' lattice constants at room temperature, in r²SCAN+rVV10, PBEsol and the LDA: 12 values are off by a mean 0.2%, 0.3% and 1.2%, or with signs −0.2%, −0.3% and −1.2% (mark 0.5%). That passes.", "Undoped oxides' optical permittivity, which for the first method is PBEsol's on its structure, in r²SCAN+rVV10, PBEsol and the LDA: 7 values are off by a mean 15%, 16% and 15%, or with signs 15%, 16% and 15% (mark 10%). That misses.", "Undoped oxides' gaps, mostly optical ones, in HSE06, the dielectric-dependent hybrid, r²SCAN+rVV10, PBEsol and the LDA: 18 values are off by a mean 8%, 6%, 29%, 42% and 40%, or with signs −2.6%, 3.0%, −29%, −42% and −40% (mark 10%); 11 changes are off by 38%, 20%, 38%, 48% and 43% of their mean size (mark 50%); the sign is right in 10, 11, 10, 9 and 10 of 11 (mark 80%). That passes.", "No superlattice has a check against measurements.", "Undoped SrTiO₃ is slightly ferroelectric here in r²SCAN+rVV10 and PBEsol, but not in the LDA, so a change that undoes this can raise its permittivity. The real crystal isn't polar even when cold, because of its ions' quantum motion, which is left out here.", "A ferroelectric cell's permittivity is that of one frozen domain. So a dopant or strain that makes it more polar can lower it here, and yet raise it at room temperature, by bringing the Curie point nearer. No such permittivity has a check against measurements.", "A finer k-mesh moved a soft mode's force constant by up to 0.1 eV/Å² in rutile, anatase and SrTiO₃, which is about 3% of a permittivity of 100, and 30% of one of 1,000. Equivalent axes can differ by as much. Four cases were repeated whole on finer meshes, which moved their gaps by under 1%.", "In the first 63 repeats in Quantum ESPRESSO, with other potentials, PBEsol's 1/ε differed by a median 3%. Soft crystals differed more: KTaO₃'s permittivity was about 330 here and 2,500 there, and BaO's 109 and 75.", "The learned potential slightly favours polar forms. Of the first 135 cells that were searched again from another seed, two ended lower, by 1 and 4 meV per formula unit. "], "doubts": ["Some of these results are doubtful; see the notes after them."], "static_permittivity_normal_to_the_layers": {"r²SCAN+rVV10": 48.9, "PBEsol": 54.1}, "static_permittivity_along_a_b_c": {"r²SCAN+rVV10": [32.1, 32.1, 48.9], "PBEsol": [34.6, 34.6, 54.1]}, "mean_static_permittivity": {"r²SCAN+rVV10": 37.7, "PBEsol": 41.1}, "principal_static_permittivities": {"r²SCAN+rVV10": [27.5, 36.7, 49.0], "PBEsol": [29.7, 39.3, 54.2]}, "optical_permittivity_along_a_b_c": {"PBEsol on the r²SCAN+rVV10 structure": [5.05, 5.05, 5.31], "PBEsol": [5.05, 5.05, 5.31]}, "normal to the layers": {"static_permittivity's_numerical_range": {"r²SCAN+rVV10": [47.6, 50.4], "PBEsol": [52.4, 56.0]}, "permittivity_between_fields_of_±1_MV_per_cm": {"r²SCAN+rVV10": 48.6, "PBEsol": 53.5}, "polarisation_gained_in_each_field_uC_per_cm2": {"r²SCAN+rVV10": [4.25, 4.18], "PBEsol": [4.7, 4.6]}, "energy_stored_in_each_field_J_per_cm3": {"r²SCAN+rVV10": [2.11, 2.07], "PBEsol": [2.34, 2.27]}}, "soft_mode_along_a_b_c_per_cm": {"r²SCAN+rVV10": [217, 217, 190], "PBEsol": [126, 126, 182]}, "its_share_of_the_ions'_permittivity": {"r²SCAN+rVV10": [0.07, 0.07, 0.32], "PBEsol": [0.09, 0.09, 0.37]}, "the_cell's_lowest_and_highest_optical_vibration_per_cm": {"PBEsol": [56, 817]}, "gap_eV": {"r²SCAN+rVV10": 3.2, "PBEsol": 2.82, "HSE06": 4.36, "dielectric-dependent hybrid": 4.59}, "dielectric-dependent_hybrid's_share_of_exact_exchange": 0.195, "space_group": {"r²SCAN+rVV10": "Pc, with a polar distortion", "PBEsol": "Pc, with a polar distortion", "LDA": "Pc, with a polar distortion"}, "a_b_c_A": {"r²SCAN+rVV10": [4.089, 4.089, 4.023], "PBEsol": [4.076, 4.076, 4.013]}, "angles_deg": {"r²SCAN+rVV10": [89.9, 90.1, 90.3], "PBEsol": [89.9, 90.1, 90.3]}, "volume_per_formula_unit_A3": {"r²SCAN+rVV10": 67.25, "PBEsol": 66.67}, "mean_polar_shift_of_Ti_along_a_b_c_A": {"r²SCAN+rVV10": [-0.161, 0.161, -0.044], "PBEsol": [-0.162, 0.162, -0.045]}, "polarisation_of_the_ions'_shifts_by_formal_charges_uC_per_cm2": {"r²SCAN+rVV10": 19.0, "PBEsol": 19.9}, "mean_angle_at_the_anions_that_join_octahedra_deg": {"r²SCAN+rVV10": 167.3, "PBEsol": 166.1}, "what_explains_them_in_r²SCAN+rVV10": {"by_element": {"Sr": {"mean_bond_A": 2.76, "shortest_bond_A": 2.607, "coordination": 10.3, "largest_shift_A": 0.28, "mean_PBEsol_born_charge_along_a_b_c_e": [2.58, 2.58, 2.48]}, "Ba": {"mean_bond_A": 2.874, "shortest_bond_A": 2.678, "coordination": 11.0, "largest_shift_A": 0.24, "mean_PBEsol_born_charge_along_a_b_c_e": [2.73, 2.73, 2.84]}, "Ti": {"mean_bond_A": 1.914, "shortest_bond_A": 1.845, "coordination": 4.7, "largest_shift_A": 0.27, "mean_PBEsol_born_charge_along_a_b_c_e": [5.31, 5.31, 6.15]}, "Zr": {"mean_bond_A": 2.084, "shortest_bond_A": 2.051, "coordination": 6.0, "largest_shift_A": 0.16, "mean_PBEsol_born_charge_along_a_b_c_e": [6.16, 6.16, 6.37]}, "O": {"largest_shift_A": 0.5, "mean_PBEsol_born_charge_along_a_b_c_e": [-2.8, -2.8, -2.97]}}, "framework's_bonds": {"ideal": 48, "lost": 0, "new": 0}, "valence_edge": {"over_the_mean_potential_at_the_oxygen_cores_eV": 121.91, "elements'_shares": {"O": 0.98}}, "conduction_edge": {"over_the_mean_potential_at_the_oxygen_cores_eV": 125.11, "elements'_shares": {"Ti": 0.83, "O": 0.13}}}, "changes": {"from": "perovskite SrTiO₃, stress-free", "1000 over the mean static permittivity": {"r²SCAN+rVV10": 25.0, "PBEsol": 21.2, "methods_agree_on_the_sign": "yes"}, "the gap, in eV": {"r²SCAN+rVV10": 0.82, "PBEsol": 0.7, "HSE06": 0.87, "dielectric-dependent hybrid": 1.17, "methods_agree_on_the_sign": "yes"}}, "r²SCAN+rVV10_structure": {"cell_A": [[4.079, 4.079, 0.0], [4.099, -4.099, -0.008], [0.016, -0.016, -16.091]], "fractional_positions": {"Sr": "0.9966 0.9732 0.7525; 0.0041 0.9801 0.9862; 0.5034 0.4732 0.7525; 0.4959 0.4801 0.9862", "Ba": "0.0011 0.9950 0.5135; 0.0008 0.0034 0.2490; 0.4989 0.4950 0.5135; 0.4992 0.5034 0.2490", "Ti": "0.0003 0.4678 0.8699; 0.9988 0.4714 0.6351; 0.4997 0.9678 0.8699; 0.5012 0.9714 0.6351", "Zr": "0.9993 0.5020 0.3807; 0.0006 0.4995 0.1157; 0.5007 0.0020 0.3807; 0.4994 0.9995 0.1157", "O": "0.9777 0.5239 0.7521; 0.0080 0.5089 0.5133; 0.9878 0.5024 0.2477; 0.0312 0.5183 0.9867; 0.2335 0.2509 0.8631; 0.5223 0.0239 0.7521; 0.2434 0.2646 0.6395; 0.4920 0.0089 0.5133; 0.2228 0.2259 0.3777; 0.5122 0.0024 0.2477; 0.2965 0.2982 0.1190; 0.4688 0.0183 0.9867; 0.2665 0.7509 0.8631; 0.2566 0.7646 0.6395; 0.2772 0.7259 0.3777; 0.2035 0.7982 0.1190; 0.7508 0.2678 0.8758; 0.7492 0.7678 0.8758; 0.7596 0.2596 0.6329; 0.7404 0.7596 0.6329; 0.7218 0.2809 0.3823; 0.7782 0.7809 0.3823; 0.7961 0.2061 0.1072; 0.7039 0.7061 0.1072"}}, "notes_on_the_results": {"doubts": ["In r²SCAN+rVV10, PBEsol and the LDA the cell is polar, so its permittivity may be a frozen ferroelectric's, and far from that at room temperature."]}, "run_times": ["a search with the learned potential PET-MAD, 3 runs (20 to 40 atoms): 70 to 237 s each on 16 vCPUs (AMD EPYC, Intel Xeon).", "PBEsol relaxation in VASP, 3 runs (40 atoms): 421 to 682 s each on 32 vCPUs (AMD EPYC, Intel Xeon).", "PBEsol forces on displaced atoms in VASP, 7 runs (40 atoms): 1,348 to 2,971 s each on 32 vCPUs (AMD EPYC, Intel Xeon).", "r²SCAN+rVV10 relaxation in VASP (40 atoms): 1,537 s on 32 vCPUs (AMD EPYC).", "PBEsol permittivity and Born charges by perturbation theory in VASP, 2 runs (40 atoms): 2,001 to 3,291 s each on 32 vCPUs (AMD EPYC).", "r²SCAN+rVV10 forces on displaced atoms in VASP, 7 runs (40 atoms): 894 to 1,711 s each on 32 vCPUs (AMD EPYC, Intel Xeon).", "r²SCAN+rVV10 relaxation under constant forces in VASP, 2 runs (40 atoms): 1,398 to 1,670 s each on 32 vCPUs (AMD EPYC, Intel Xeon).", "r²SCAN+rVV10 levels on a fine mesh in VASP (40 atoms): 459 s on 32 vCPUs (Intel Xeon).", "PBEsol relaxation under constant forces in VASP, 2 runs (40 atoms): 310 to 407 s each on 32 vCPUs (AMD EPYC, Intel Xeon).", "PBEsol levels on a fine mesh in VASP, 2 runs (40 atoms): 315 to 503 s each on 32 vCPUs (AMD EPYC).", "LDA relaxation in VASP (40 atoms): 461 s on 32 vCPUs (Intel Xeon).", "LDA forces on displaced atoms in VASP, 3 runs (40 atoms): 351 to 1,801 s each on 32 vCPUs (AMD EPYC).", "LDA permittivity and Born charges by perturbation theory in VASP (40 atoms): 2,342 s on 32 vCPUs (AMD EPYC).", "LDA relaxation under constant forces in VASP, 2 runs (40 atoms): 245 to 379 s each on 32 vCPUs (AMD EPYC, Intel Xeon).", "LDA levels on a fine mesh in VASP (40 atoms): 206 s on 32 vCPUs (Intel Xeon).", "HSE06 single point in VASP, 3 runs (20 to 40 atoms): 317 to 2,891 s each on 32 vCPUs (AMD EPYC).", "dielectric-dependent hybrid single point in VASP (40 atoms): 2,690 s on 32 vCPUs (AMD EPYC).", "PBEsol relaxation in VASP, 6 runs (20 atoms): 125 to 1,376 s each on 16 vCPUs (AMD EPYC, Intel Xeon).", "PBEsol forces on displaced atoms in VASP, 3 runs (20 atoms): 1,087 to 1,289 s each on 16 vCPUs (AMD EPYC).", "r²SCAN+rVV10 relaxation in VASP, 4 runs (20 atoms): 293 to 1,271 s each on 16 vCPUs (AMD EPYC, Intel Xeon).", "PBEsol permittivity and Born charges by perturbation theory in VASP, 2 runs (20 atoms): 784 to 1,308 s each on 16 vCPUs (AMD EPYC).", "r²SCAN+rVV10 forces on displaced atoms in VASP, 5 runs (20 atoms): 593 to 1,099 s each on 16 vCPUs (AMD EPYC).", "LDA relaxation in VASP, 2 runs (20 atoms): 296 to 856 s each on 16 vCPUs (AMD EPYC).", "LDA forces on displaced atoms in VASP, 3 runs (20 atoms): 135 to 508 s each on 16 vCPUs (AMD EPYC).", "PBEsol levels on a fine mesh in VASP, 2 runs (20 atoms): 147 to 176 s each on 16 vCPUs (AMD EPYC, Intel Xeon)."]}